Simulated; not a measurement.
{"formula": "Ca5Rh2Sn", "space_group": "I4/mcm", "property": "Mössbauer parameters", "of": {"nucleus": "119Sn"}, "method": {"name": "r²SCAN", "program": "dft", "known_error": "In our tests its isomer shifts missed 27 measured ones by 0.12 mm/s on average, and its splittings were typically a quarter off, and too large for tin(II)."}, "notes": ["The parameters are for atoms at rest. Velocities are for the γ ray of 23.87 keV. The splitting has the sign of eQVzz, for the excited level's tabulated quadrupole moment Q of −132 mb (Stone, IAEA, INDC(NDS)-0833, 2021).", "The isomer shift is against CaSnO₃ or SnO₂, from the density at the nucleus by a straight line that is fitted to the measured shifts of 27 sites. How well it ranks similar crystals hasn't been tested.", "Spin–orbit coupling is left out, which can move the gradients at and beside Sn. In our tests it moved some heavy elements' by next to nothing, and Bi's in Bi₂Se₃ by over half."], "structure": {"cell": {"a": 7.705, "c": 14.638}, "sites": [["Ca", "4c", 0, 0, 0], ["Ca", "16l", 0.1749, 0.6749, 0.1307], ["Rh", "8h", 0.3797, 0.8797, 0], ["Sn", "4a", 0, 0, 0.25]], "relaxed_in": "r²SCAN", "starting_structure": "a guess, made by putting other elements into another crystal's structure, and relaxing or resizing it with learned potentials"}, "values": {"sites": {"Sn": {"isomer_shift_mm_per_s": 1.89, "quadrupole_splitting_mm_per_s": -0.02, "Vzz_1e21_V_per_m2": 0.26, "asymmetry": 0, "Vzz_axis": "along c (towards a neighbouring Ca)"}}}, "ground_state": {"method": "r²SCAN", "program": "dft", "energy_above_hull_meV_per_atom": 0, "magnetic_order": "none"}, "notes_on_the_results": {"notes": ["By Löwdin's projections, Sn's valence shell holds 1.47 s and 3.64 p electrons, of which the p orbital along the axis of Vzz holds 1.18 electrons, and the two across it 1.23 each on average. These counts move charge from anions to cations, so they compare only between sites with like neighbours, and to about 0.03 electron. In our tests an imbalance of under 0.2 electron followed the gradient poorly. In a few test crystals an s electron was worth about +3.6 mm/s of shift, and a p electron −0.4."]}, "run_times": {"this_property": ["r²SCAN single point with electric field gradients (16 atoms, 432 k-points): 16 s on 16 vCPUs (AMD EPYC).", "r²SCAN single point with electric field gradients (16 atoms, 200 k-points): 27 s on 4 vCPUs (AMD EPYC).", "r²SCAN single point (16 atoms, 200 k-points): 39 s on 4 vCPUs (AMD EPYC).", "Together these used 8.7 vCPU-minutes."]}}